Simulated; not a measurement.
{"material": "amorphous SiO₂/largely crystalline HfO₂ with an oxide layer of 50% Ce and 50% Zr", "family": "dipole layers between amorphous silica and largely crystalline hafnia", "design": {"dopant": "Ce", "codopant": "Zr", "share": 50}, "added_cations_1e14_per_cm2": {"Ce": 3.63, "Zr": 3.63}, "method": "Learned potentials made this structure. NEP89 quenched the two films, and PET-MAD relaxed them, and then, with every mass set to 25 u, melted the middle of the stack at 5000 K, held it at 3200 K for 4.5 ps, cooled it to 1400 K in 9 ps and then to 100 K, and relaxed it. r²SCAN at 500 eV (PAW, Γ point, dipole correction) then relaxed it for up to 12 steps, towards 0.12 eV/Å. Atoms tagged 0 stayed where the potentials put them, and those tagged 2 moved as one body. The undoped stacks' and crystalline oxides' values were calculated beforehand in the DFT code, with the same PAW files. A threshold shift is the vacuum step of a blank, which is the same stack with a layer of HfO₂, less this stack's.", "check_against_measurements": "This method missed its check: for six elements, differences between mean shifts were 0.32 V off, where 0.25 was allowed and predicting no change gives 0.44. That supports a large change's direction, and not its size. The other quantities are unchecked. No measured shift was compared for Ce. No measured shift was compared for Zr.", "limits": "There is no silicon channel, gate metal or fixed charge, and the layer was put at the interface by hand. The potentials have no explicit long-range electrostatics. PET-MAD's energies favour large dipoles more than r²SCAN's do, so it probably exaggerates differences between layers. The slab's free faces can set its gap. The melt's height is fixed by an assumed volume for each oxide, which the added thickness mostly repeats.", "note": "This is one small glass. Its step scatters from glass to glass by 0.6 to 1.2 V, depending on the layer, so only the mean of many is a prediction. A state's shares are as the DFT code divides it among the atoms, and another division would give other shares.", "zero_of_the_shifts": "The blank only adds HfO₂ to HfO₂, which should shift nothing, yet its vacuum step lies 0.26 ± 0.05 V from that of the stack with no layer, for an unknown cause. So the zero of these shifts is unsure by about that much, and those from the blank were mostly more negative than the measured ones.", "threshold_shift_of_all_cells_V": {"mean": -0.404, "standard_error": 0.06, "cells": 124, "mean_from_the_stack_with_no_layer": -0.144}, "r2SCAN": {"vacuum_step_hafnia_less_silica_eV": -1.585, "slab_gap_eV": 0.727, "highest_filled_state_shares": {"Si": 0.05, "O": 0.94, "Hf": 0.0, "Ce": 0.01, "Zr": 0.0}, "lowest_empty_state_shares": {"Si": 0.0, "O": 0.03, "Hf": 0.0, "Ce": 0.96, "Zr": 0.0}, "threshold_shift_V": -0.256, "largest_force_left_eV_per_angstrom": 0.109, "dopants": {"Ce": {"effective_coordination_number": 3.99, "oxygen_bond_angstrom": 2.17, "share_of_its_oxygens_on_Si": 0.47, "share_of_its_oxygens_on_Hf": 0.42}, "Zr": {"effective_coordination_number": 5.91, "oxygen_bond_angstrom": 2.109, "share_of_its_oxygens_on_Si": 0.11, "share_of_its_oxygens_on_Hf": 0.74}}, "Si_O_Si_bridges": 43, "oxygens_on_one_Si": 11, "O_O_bonds": 0}, "structure_from_the_learned_potentials": {"cell_angstrom": [10.5, 10.5, 29.0], "elements": "Si O O O O Si Si O O O Si O Si O O Si Si O Si Si O O O O O O O Si O O Si O O O O O O O Si O Si Si O O Si O Si O O O O Si O O O O Si O O O Si O O Si O O Si O O Si Si Si O O O O Hf O O Hf Hf O O O O O Hf O O O O O Hf O O O Hf O O O O O O Hf O O Hf Hf Hf O O O O O Hf O O Hf Hf Hf O O Hf O O Hf O O O O Hf Hf O O Hf O Hf O Hf Hf O Hf Hf O O Ce Zr O Zr Ce O O O Ce O Zr O O Ce O O Zr O O O O O O", "tags": "111110100100100011010101010011010011110010011010100100100001111001011011112111211211121112121122212211112122121221111112222221212122112222122222111111111111111111111111", "positions_angstrom": [[9.136, 2.988, 12.131], [7.168, 7.279, 15.608], [3.014, 9.721, 10.219], [5.119, 3.282, 11.855], [7.092, 5.272, 11.91], [1.683, 9.349, 5.723], [9.085, 7.062, 9.313], [3.358, 4.165, 8.319], [4.925, 0.256, 5.481], [3.586, 9.538, 16.604], [9.61, 0.079, 5.908], [5.833, 0.377, 7.948], [2.221, 0.984, 13.404], [0.012, 7.313, 8.6], [5.95, 8.423, 5.151], [5.747, 9.278, 8.217], [7.956, 1.86, 9.751], [9.605, 4.557, 12.388], [7.364, 8.308, 5.995], [5.005, 2.038, 10.737], [2.105, 6.207, 7.567], [8.667, 6.8, 13.445], [8.967, 1.576, 5.729], [0.736, 3.123, 16.86], [4.511, 8.769, 7.272], [5.56, 9.052, 9.776], [7.072, 8.589, 7.579], [4.584, 9.181, 5.678], [8.153, 0.386, 10.306], [1.718, 10.492, 12.268], [1.116, 0.447, 8.028], [6.805, 4.669, 16.556], [8.209, 4.13, 6.42], [3.106, 8.949, 5.0], [2.916, 6.032, 12.529], [4.34, 8.229, 11.842], [6.406, 2.293, 9.966], [8.44, 8.482, 9.597], [8.014, 2.541, 6.652], [8.266, 6.064, 8.32], [6.449, 3.895, 12.577], [0.682, 6.831, 7.195], [0.907, 7.991, 6.117], [10.197, 9.43, 11.351], [4.451, 9.595, 10.843], [1.533, 2.036, 8.013], [8.679, 9.456, 10.873], [8.243, 2.182, 8.223], [1.607, 4.862, 10.006], [2.145, 10.183, 7.035], [6.48, 2.259, 6.244], [1.353, 9.617, 10.909], [10.131, 0.107, 7.465], [10.202, 5.732, 6.539], [1.442, 4.488, 14.273], [7.892, 6.78, 5.826], [8.597, 5.654, 6.77], [3.987, 2.076, 7.053], [8.492, 9.428, 5.588], [9.232, 6.383, 10.761], [8.649, 5.862, 12.152], [3.522, 6.503, 9.89], [9.067, 2.778, 10.534], [5.31, 1.259, 6.685], [0.48, 10.253, 5.029], [3.702, 2.156, 9.748], [3.064, 2.584, 8.251], [0.93, 10.482, 9.543], [4.956, 0.55, 11.427], [2.675, 5.5, 8.886], [3.087, 7.195, 11.345], [7.15, 3.594, 15.368], [1.144, 1.11, 14.724], [5.297, 0.19, 18.358], [1.852, 9.327, 22.186], [0.141, 9.306, 16.472], [7.175, 9.509, 18.524], [1.828, 0.207, 18.326], [8.851, 9.327, 22.185], [3.555, 9.388, 18.644], [1.799, 6.766, 19.859], [3.603, 9.001, 23.999], [0.075, 7.989, 20.066], [10.463, 5.832, 16.442], [8.719, 2.996, 18.271], [1.848, 1.354, 21.985], [1.93, 9.688, 15.593], [0.032, 5.483, 20.293], [3.675, 5.438, 20.282], [5.352, 4.075, 22.185], [6.272, 4.293, 14.132], [8.852, 4.079, 22.188], [5.4, 6.933, 19.935], [3.654, 7.966, 20.11], [3.601, 1.308, 23.939], [0.101, 6.56, 23.949], [3.603, 10.44, 22.468], [6.46, 2.168, 15.612], [7.102, 6.559, 23.944], [1.853, 4.079, 22.183], [8.899, 0.183, 18.461], [7.048, 0.232, 20.264], [3.6, 0.222, 20.323], [5.32, 1.6, 19.824], [0.104, 3.749, 23.998], [3.306, 2.725, 19.608], [5.351, 7.854, 23.575], [0.101, 10.442, 22.469], [0.217, 3.013, 14.999], [7.1, 3.749, 24.0], [3.327, 0.192, 14.306], [0.101, 9.002, 23.998], [8.849, 1.355, 21.988], [0.231, 2.736, 19.726], [3.709, 4.397, 18.492], [1.829, 5.204, 18.511], [7.076, 2.703, 20.174], [8.868, 1.632, 19.832], [8.855, 6.855, 19.877], [8.851, 7.855, 23.575], [8.853, 6.606, 21.991], [3.603, 6.559, 23.947], [5.351, 2.603, 23.574], [5.349, 1.354, 21.988], [0.101, 1.309, 23.941], [1.777, 1.474, 19.902], [7.1, 9.0, 23.999], [8.87, 8.155, 18.144], [5.349, 6.602, 21.991], [3.672, 5.324, 16.497], [8.852, 2.604, 23.574], [1.851, 7.856, 23.578], [8.72, 5.536, 18.365], [7.093, 5.474, 20.366], [0.102, 5.194, 22.476], [5.353, 9.325, 22.183], [3.603, 5.192, 22.473], [7.102, 1.308, 23.945], [0.094, 9.407, 18.566], [7.102, 5.191, 22.473], [1.85, 6.606, 21.994], [1.852, 2.604, 23.57], [7.103, 10.442, 22.471], [3.602, 3.75, 23.998], [7.646, 8.937, 12.022], [1.634, 4.092, 11.976], [7.103, 4.152, 18.707], [2.636, 2.41, 12.77], [10.426, 4.312, 18.268], [6.476, 7.883, 13.408], [7.611, 2.74, 12.619], [1.809, 7.823, 14.879], [7.051, 9.858, 16.561], [9.408, 7.339, 15.89], [1.683, 7.973, 11.239], [2.764, 6.113, 14.77], [7.112, 8.029, 20.027], [1.874, 8.148, 18.341], [5.459, 0.3, 15.765], [0.099, 0.199, 20.345], [4.651, 6.893, 14.7], [5.572, 6.458, 16.492], [10.383, 2.352, 12.887], [5.95, 9.654, 14.055], [5.349, 3.043, 18.335], [8.767, 3.48, 15.127], [5.422, 5.572, 18.435], [5.368, 8.03, 18.042]]}, "structure_after_r2SCAN": {"cell_angstrom": [10.5, 10.5, 29.0], "elements": "Si O O O O Si Si O O O Si O Si O O Si Si O Si Si O O O O O O O Si O O Si O O O O O O O Si O Si Si O O Si O Si O O O O Si O O O O Si O O O Si O O Si O O Si O O Si Si Si O O O O Hf O O Hf Hf O O O O O Hf O O O O O Hf O O O Hf O O O O O O Hf O O Hf Hf Hf O O O O O Hf O O Hf Hf Hf O O Hf O O Hf O O O O Hf Hf O O Hf O Hf O Hf Hf O Hf Hf O O Ce Zr O Zr Ce O O O Ce O Zr O O Ce O O Zr O O O O O O", "tags": "111110100100100011010101010011010011110010011010100100100001111001011011112111211211121112121122212211112122121221111112222221212122112222122222111111111111111111111111", "positions_angstrom": [[9.068, 2.957, 12.1], [7.002, 7.253, 15.558], [2.979, 9.684, 10.214], [5.052, 3.254, 11.808], [7.045, 5.23, 11.817], [1.683, 9.349, 5.723], [9.086, 7.05, 9.314], [3.358, 4.165, 8.319], [4.925, 0.256, 5.481], [3.383, 9.45, 16.522], [9.61, 0.079, 5.908], [5.833, 0.377, 7.948], [2.094, 0.981, 13.397], [0.012, 7.313, 8.6], [5.95, 8.423, 5.151], [5.747, 9.278, 8.217], [7.924, 1.839, 9.731], [9.534, 4.522, 12.387], [7.364, 8.308, 5.995], [4.973, 2.0, 10.708], [2.105, 6.207, 7.567], [8.549, 6.738, 13.428], [8.967, 1.576, 5.729], [0.588, 3.064, 16.816], [4.511, 8.769, 7.272], [5.536, 9.028, 9.773], [7.072, 8.589, 7.579], [4.584, 9.181, 5.678], [8.129, 0.371, 10.3], [1.657, 10.481, 12.252], [1.116, 0.447, 8.028], [6.623, 4.637, 16.477], [8.209, 4.13, 6.42], [3.106, 8.949, 5.0], [2.838, 5.975, 12.467], [4.288, 8.189, 11.822], [6.373, 2.259, 9.946], [8.406, 8.45, 9.615], [8.014, 2.541, 6.652], [8.266, 6.064, 8.32], [6.386, 3.87, 12.503], [0.682, 6.831, 7.195], [0.907, 7.991, 6.117], [10.159, 9.406, 11.342], [4.417, 9.563, 10.826], [1.533, 2.036, 8.013], [8.639, 9.441, 10.875], [8.243, 2.182, 8.223], [1.581, 4.868, 9.993], [2.145, 10.183, 7.035], [6.48, 2.259, 6.244], [1.313, 9.596, 10.894], [10.131, 0.107, 7.465], [10.202, 5.732, 6.539], [1.312, 4.452, 14.186], [7.892, 6.78, 5.826], [8.597, 5.654, 6.77], [3.987, 2.076, 7.053], [8.492, 9.428, 5.588], [9.239, 6.356, 10.762], [8.588, 5.828, 12.116], [3.516, 6.493, 9.886], [9.021, 2.78, 10.509], [5.31, 1.259, 6.685], [0.48, 10.253, 5.029], [3.672, 2.122, 9.733], [3.064, 2.584, 8.251], [0.916, 10.487, 9.545], [4.921, 0.518, 11.407], [2.675, 5.5, 8.886], [3.033, 7.17, 11.32], [6.996, 3.564, 15.298], [0.994, 1.096, 14.693], [5.072, 0.155, 18.254], [1.61, 9.308, 22.078], [-0.063, 9.199, 16.375], [6.947, 9.484, 18.431], [1.605, 0.167, 18.203], [8.608, 9.308, 22.077], [3.332, 9.348, 18.554], [1.575, 6.737, 19.759], [3.36, 8.982, 23.891], [-0.158, 7.958, 19.965], [10.32, 5.72, 16.355], [8.506, 2.976, 18.179], [1.606, 1.335, 21.877], [1.735, 9.624, 15.53], [-0.212, 5.447, 20.176], [3.451, 5.403, 20.18], [5.109, 4.056, 22.077], [6.18, 4.3, 14.042], [8.61, 4.06, 22.08], [5.175, 6.89, 19.835], [3.432, 7.931, 20.011], [3.359, 1.289, 23.831], [-0.142, 6.541, 23.842], [3.361, 10.421, 22.36], [6.295, 2.146, 15.528], [6.86, 6.54, 23.836], [1.61, 4.06, 22.075], [8.676, 0.16, 18.356], [6.816, 0.206, 20.156], [3.361, 0.193, 20.214], [5.085, 1.57, 19.714], [-0.138, 3.73, 23.89], [3.073, 2.686, 19.496], [5.109, 7.836, 23.467], [-0.142, 10.423, 22.361], [0.069, 2.999, 14.966], [6.858, 3.73, 23.892], [3.188, 0.196, 14.314], [-0.142, 8.984, 23.89], [8.607, 1.336, 21.88], [0.007, 2.703, 19.63], [3.479, 4.358, 18.397], [1.612, 5.182, 18.428], [6.846, 2.67, 20.066], [8.642, 1.608, 19.727], [8.621, 6.823, 19.774], [8.608, 7.836, 23.468], [8.61, 6.587, 21.883], [3.361, 6.54, 23.839], [5.109, 2.584, 23.466], [5.107, 1.335, 21.88], [-0.141, 1.29, 23.833], [1.548, 1.438, 19.793], [6.857, 8.981, 23.891], [8.652, 8.129, 18.048], [5.107, 6.583, 21.883], [3.486, 5.287, 16.41], [8.609, 2.585, 23.466], [1.608, 7.837, 23.471], [8.498, 5.53, 18.236], [6.864, 5.445, 20.259], [-0.14, 5.175, 22.368], [5.11, 9.306, 22.075], [3.36, 5.174, 22.366], [6.86, 1.289, 23.838], [-0.132, 9.381, 18.476], [6.86, 5.172, 22.365], [1.608, 6.587, 21.886], [1.609, 2.585, 23.463], [6.86, 10.423, 22.364], [3.359, 3.731, 23.891], [7.599, 8.936, 12.023], [1.533, 4.067, 11.947], [6.876, 4.116, 18.606], [2.542, 2.407, 12.776], [10.209, 4.284, 18.193], [6.369, 7.837, 13.344], [7.54, 2.71, 12.571], [1.672, 7.777, 14.788], [6.843, 9.816, 16.466], [9.19, 7.235, 15.9], [1.632, 7.949, 11.223], [2.626, 6.08, 14.699], [6.883, 8.0, 19.92], [1.649, 8.106, 18.249], [5.248, 0.266, 15.672], [-0.126, 0.17, 20.234], [4.506, 6.859, 14.636], [5.386, 6.434, 16.424], [10.317, 2.315, 12.846], [5.757, 9.586, 13.982], [5.124, 3.003, 18.232], [8.617, 3.452, 15.081], [5.194, 5.526, 18.341], [5.153, 7.991, 17.945]]}, "run_times": ["melt and quench of 2 cells with the learned potential PET-MAD, 64 runs (168 atoms): 3,961 to 6,236 s each on 4 vCPUs (AMD EPYC, Intel Xeon).", "r²SCAN relaxation, 126 runs (168 atoms): 419 to 7,261 s each on 16 vCPUs (AMD EPYC, Intel Xeon).", "HSE06 single point, 4 runs (168 atoms): 572 to 2,660 s each on 16 vCPUs (AMD EPYC, Intel Xeon).", "r²SCAN relaxation, with no result as it passed its time limit: 21,604 s on 16 vCPUs (AMD EPYC)."]}